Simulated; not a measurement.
{"formula": "Fr2GeTe3O12", "space_group": "R-3m", "property": "relaxed structure and formation energy", "method": {"name": "r²SCAN", "program": "our DFT code", "known_error": "On oxides and halides in our tests, it missed measured formation enthalpies by 0.07 eV per atom and volumes by 1% on average."}, "notes": ["A learned potential took the relaxation's first steps, and DFT finished it. No distortion of lower symmetry was looked for, except any that an order of spins or orbitals brings, so the crystal may be unstable against one.", "The values with spin–orbit coupling rest on a further run, with no atom moved. All the others leave it out. In our tests on six compounds, our DFT code and VASP differed by 0.01 eV per atom on average in the coupling's effect on the formation energy.", "The hull is built from a list of measured and predicted phases of these elements, in the same method. Most of those were relaxed by a learned potential and then loosely by DFT, which in a few left the potential's cell as it was.", "A label such as O1 counts that element's sites, in the structure's order.", "Our list of phases has no other structure of this formula, so none was compared.", "Nearly all the compounds of Fr from which the hull is built are copies of like elements' compounds, so a missing competing phase is likelier than usual.", "Francium has no stable isotope, so this crystal is radioactive.", "The gap in r²SCAN is typically 20 to 30% too narrow, by our tests."], "values": {"formation_energy_eV_per_atom": -1.402, "energy_above_hull_meV_per_atom": 0, "band_gap_eV": 1.19, "gap_is_direct": false, "least_direct_gap_eV": 1.47, "density_g_per_cm3": 7.05, "volume_Å3_per_atom": 14.31, "magnetic_order": "none", "formation_energy_with_spin_orbit_eV_per_atom": -1.389, "band_gap_with_spin_orbit_eV": 1.2, "least_direct_gap_with_spin_orbit_eV": 1.48, "dimensions_of_bonding": 3, "is_polar": false, "nearest_neighbours_Å": {"Te–O": 1.88, "Ge–O": 1.9, "Fr–O": 3.08}, "neighbours": {"Fr": "9 O (3 at 3.08, 3 at 3.09 and 3 at 3.46 Å) [9 more O at 3.66 to 3.67 Å]", "Ge": "6 O at 1.90 Å [GeO₆ octahedron, angles 87 to 93°]", "Te": "6 O (2 at 1.88 and 4 at 1.95 Å) [TeO₆ octahedron, angles 87 to 93°]", "O1": "1 Te at 1.88 Å, 1 Ge at 1.90 Å (Te–O–Ge 138°) and 1 Fr at 3.09 Å", "O2": "2 Te at 1.95 Å (136° apart) and 2 Fr at 3.08 and 3.46 Å"}, "lowest_mixture_of_other_formulas": [{"formula": "FrTe2O6", "space_group": "R-3m", "share_of_atoms": 0.667, "formation_energy_eV_per_atom": -1.271, "structure_is_by_analogy": true}, {"formula": "GeO2", "space_group": "P4_2/mnm", "share_of_atoms": 0.167, "formation_energy_eV_per_atom": -1.818, "structure_is_from": "the Materials Project"}, {"formula": "Fr2TeO4", "space_group": "Pnma", "share_of_atoms": 0.13, "formation_energy_eV_per_atom": -1.484, "structure_is_by_analogy": true}, {"formula": "O2", "space_group": "C2/m", "share_of_atoms": 0.037, "formation_energy_eV_per_atom": -0.028, "structure_is_from": "the Materials Project"}], "energy_above_that_mixture_meV_per_atom": -58}, "structure": {"cell": {"a": 7.223, "c": 17.097}, "sites": [["Fr", "6c", 0, 0, 0.372], ["Ge", "3a", 0, 0, 0], ["Te", "9d", 0.5, 0, 0.5], ["O", "18h", 0.127, 0.873, 0.9395], ["O", "18h", 0.1294, 0.8706, 0.1933]], "relaxed_in": "r²SCAN", "before_relaxation": {"source": "a guess, made by putting other elements into another crystal's structure, with its cell estimated from like compounds, by learned potentials and a fit to DFT's volumes", "space_group": "R-3m", "cell": {"a": 7.297, "c": 17.243}, "sites": [["Fr", "6c", 0, 0, 0.3717], ["Ge", "3a", 0, 0, 0], ["Te", "9d", 0.5, 0, 0.5], ["O", "18h", 0.127, 0.873, 0.94], ["O", "18h", 0.1303, 0.8697, 0.1941]]}}, "notes_on_the_results": {"notes": ["Through its 6 O, Ge shares corners with 6 Te. Through its 6 O, Te shares corners with 2 Ge and 4 Te (Te–O–Te 136°). That count leaves out Fr.", "The formation energy is relative to bcc Fr (a calculated form, as the solid has never been made), diamond Ge, trigonal Te and O₂ molecules.", "The relaxed crystal is itself among the listed phases, one built by analogy with a form of Cs₂GeTe₃O₁₂.", "No moments survive from a start with parallel spins.", "The band gap is indirect, from a point near k = (0.28, 0, 1.28) to Γ. The least direct gap lies at Γ. Here k is in the reciprocal axes of the conventional cell."]}, "run_times": {"relaxation_and_ground_state": ["The learned potential PET-MAD, first guess at the structure, which DFT may not use (18 atoms): 18 s on 4 vCPUs (AMD EPYC).", "Our DFT code, r²SCAN single point, 3 runs (18 atoms): from 8 s (3×3×3 k-mesh) to 48 s (50 k-points, spin-polarised) on 4 vCPUs (Intel Xeon), summing to 81 s.", "Our DFT code, r²SCAN relaxation (18 atoms, 4×4×4 k-mesh, 7 steps): 20 s on 16 vCPUs (AMD EPYC).", "Our DFT code, r²SCAN single point with band energies, 2 runs (18 atoms, 50 k-points): 20 s (bands at 14 k-points) and 27 s (bands at 33 k-points) on 4 vCPUs (Intel Xeon).", "Our DFT code, r²SCAN+SOC single point with band energies (18 atoms, 3×3×3 k-mesh, bands at 10 k-points): 79 s on 16 vCPUs (Intel Xeon).", "Together these used 36 vCPU-minutes."]}}